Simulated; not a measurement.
{"formula": "BaTi4O9", "space_group": "Pmmn", "property": "point defect", "of": {"defect": "interstitial H"}, "method": {"name": "DD-RSH-CAM supercell at one k-point, with the atoms relaxed from where r²SCAN left them after a search in PBEsol, and corrected for its size, with r²SCAN's changes of energy in a larger supercell of 224 atoms", "program": "VASP 6.6.1, with our DFT code for the band gap and the permittivities, and pydefect 0.10.1 for the correction", "known_error": "This sort of defect wasn't checked systematically, but donors' levels deeper than 0.1 eV were 0.4 eV from measured ones on average, and anion vacancies' 0.2 eV; those tests had no larger supercell and no relaxation in the hybrid."}, "notes": ["Charges from +1 to −1 were calculated, in a supercell of 112 atoms whose images lie 9.9 Å apart. There, at one mean-value k-point, away from Γ, VASP relaxed 25 defect structures with PBEsol, and then, with r²SCAN, the best at each charge that the defect held. A relaxation stops, often at its first step in the second functional, once it is predicted to gain under 4 meV more in the first or 8 meV in the second, and that gain is counted. One that runs out of steps may have up to 50 meV left. The size correction (after Kumagai and Oba) uses a static permittivity of 37 to 57 by axis.", "VASP then relaxed the perfect cell and four of the defect's structures in DD-RSH-CAM, on the same lattice. The perfect cell's atoms moved by up to 0.08 Å, which gained 0.43 eV, and the defect's structures were given the same moves beforehand. The valence-band top is the perfect cell's highest level, moved by r²SCAN's step from its k-point to the true top. The gap of 5.66 eV is DD-RSH-CAM's by our DFT code on r²SCAN's structure, plus the 0.05 eV by which relaxing widened it at the cell's k-point. DD-RSH-CAM's share of exact exchange falls from 100% at short range to 19% at long range, which is the inverse of the crystal's electronic permittivity, and is half way between at 0.3 Å. Where a band edge is made of d levels whose shell isn't full, DD-RSH-CAM's gap can be far too wide: by 1 to 3 eV in the monoxides from MnO to NiO (Liu et al., 2020, J. Phys.: Condens. Matter 32, 015502). In our tests it is 0.7 eV too wide in TiO₂, whose shell is empty, and in LiCoO₂, whose cobalt has no moment, it is 6.5 eV where HSE06 gives 4.2.", "Only its likeliest places were calculated, so a lower one may have been missed. Only the nearest neighbours are listed, so longer bonds may be left out.", "The remaining notes are on the crystal's structure and ground state.", "In a wide-gap oxide of Ti, V, Nb, Ta, Mo or W, the gap in r²SCAN is typically 0 to 15% below the measured edge of absorption, by our tests."], "structure": {"origin_choice": 2, "cell": {"a": 3.786, "b": 14.571, "c": 6.323}, "sites": [["Ba", "2a", 0.25, 0.25, 0.2118], ["Ti", "4e", 0.25, 0.538, 0.695], ["Ti", "4e", 0.25, 0.6284, 0.248], ["O", "2b", 0.25, 0.75, 0.1604], ["O", "4e", 0.25, 0.0104, 0.3485], ["O", "4e", 0.25, 0.0994, 0.7593], ["O", "4e", 0.25, 0.5956, 0.938], ["O", "4e", 0.25, 0.6511, 0.5431]], "relaxed_in": "r²SCAN", "starting_structure": "a calculated one from the Materials Project"}, "values": {"host_band_gap_eV": 5.66, "stable_charges": [1, 0], "transition_levels": [{"charges": "+1/0", "above_valence_band_eV": 4.08, "below_conduction_band_eV": 1.59}], "capture_of_a_carrier": {"charge_before": 0, "captures": "hole", "zero_phonon_line_eV": 4.08, "relaxation_energy_eV": 1.19, "mean_phonon_energy_meV": 88, "huang_rhys_factor": 13.6, "classical_barrier_to_nonradiative_capture_eV": 1.75, "emission_peak_if_radiative_eV": 2.89, "emission_width_at_300_K_eV": 0.79}}, "ground_state": {"method": "r²SCAN", "program": "our DFT code", "energy_above_hull_meV_per_atom": 9, "magnetic_order": "none"}, "notes_on_the_results": {"notes": ["With r²SCAN, VASP also relaxed the states that are stable or nearly so in a larger supercell, of 224 atoms whose images lie 14.7 Å apart, and corrected them likewise. That changed their energies by 0.00 eV at +1, +0.01 eV at 0 and +0.04 eV at −1. DD-RSH-CAM wasn't run in that cell, and its energies at those charges are given the same changes.", "As the Fermi level rises through the gap, the defect's charge goes from +1 to 0. (+1/0) lies 4.08 eV above the valence-band top and 1.59 eV below the conduction-band bottom. No negative state was found to be stable in the gap (though the crossing (0/−1) lies only 0.09 eV inside the conduction band).", "Counting from the valence-band top, the study from r²SCAN's energies, in HSE06's gap of 4.4 eV, has (+1/0) at 3.86 eV; (0/−1) at 4.00 eV. That puts (+1/0) 0.57 eV and (0/−1) 0.43 eV below HSE06's conduction-band bottom. That study's energy at a charge of 0 isn't plain r²SCAN's, whose self-interaction tends to spread a carrier. The trapped electron's energy is taken from its orbital, as calculated in the same structure without that carrier.", "At a charge of +1, it has 1 O at 0.97 Å. At a charge of 0, with one unpaired electron and 96% of the atoms' spin on one Ti, it has 1 O at 0.97 Å.", "At a charge of −1 it can rearrange, but the best such structure that was found misses being stable by 0.09 eV where it comes nearest: it has 2 Ti at 1.93 Å and 1 O at 2.13 Å, and one O atom has moved 1.0 Å away from it.", "The defect's own relaxation in DD-RSH-CAM gained 0.12 eV at +1, 0.15 eV at 0 and 0.08 eV at −1. With self-interaction taken out, the study in r²SCAN traps an electron 0.57 eV from the conduction-band bottom, at a charge of 0. Methods can differ by half an eV or more on such a carrier, even on one structure.", "From H₂ gas at 1000 K and 1 bar, whatever else that would form, H⁺ costs −3.26 eV with the Fermi level at the valence-band top.", "At a charge of 0 the defect can capture a hole from the valence-band top, which frees 4.08 eV. The atoms then move, by 2.7 amu^½ Å in mass-weighted distance, and give 1.19 eV to phonons, so the emission peaks at 2.89 eV. Of that relaxation, 0.29 eV is the correction for the cell's size, mostly for the ions' polarisation beyond it. The motion and its forces are only those within the cell. By the forces that set off that motion, the phonons' mean energy is 88 meV, and so the Huang–Rhys factor is 14. That makes the band 0.76 eV wide at half its height in the cold, and 0.79 eV at 300 K. The two states' parabolas cross 1.8 eV up, which is the classical barrier to capture without light. Any error in DD-RSH-CAM's gap passes into these energies. Stiff modes rule the phonons' mean energy, so the Huang–Rhys factor is a lower bound. This hybrid's light wasn't checked against measurement."]}, "run_times": {"this_property": ["Our DFT code, r²SCAN DFPT permittivity and Born charges with their ground state (28 atoms, 24 k-points, further k-points of its own for the field's response): 24 s on 16 vCPUs (AMD EPYC).", "Our DFT code, RPA@r²SCAN dielectric matrix at one q-point with its ground state (28 atoms, 4 k-points, 1,455 empty bands, 150 eV screening cutoff): 68 s on 16 vCPUs (AMD EPYC).", "Our DFT code, DD-RSH-CAM single point (28 atoms, 18 k-points): 82 s on 16 vCPUs (AMD EPYC).", "Our DFT code, DD-RSH-CAM's screened stand-in single point with band energies (28 atoms, 18 k-points, bands at 8 k-points): 3.9 min on 16 vCPUs (AMD EPYC).", "Our DFT code, r²SCAN single point (28 atoms, 24 k-points): 21 s on 4 vCPUs (AMD EPYC).", "Our DFT code, HSE06 single point with band energies (28 atoms, 18 k-points, bands at 8 k-points): 3.5 min on 16 vCPUs (AMD EPYC).", "Our DFT code, r²SCAN single point with band energies (28 atoms, 64 k-points, bands at 4 k-points): 36 s on 4 vCPUs (AMD EPYC).", "Our DFT code, r²SCAN DFPT Γ-point phonons, permittivity and Born charges with their ground state (28 atoms, 24 k-points, further k-points of its own for the field's response): 1.8 min on 16 vCPUs (Intel Xeon).", "pydefect, finite-size charge corrections, 37 runs: 2 to 9 s each on 4 vCPUs, summing to 2.0 min.", "Its runs, timed or not, include those on the perfect crystal, and the semilocal search for the defect's structures."]}}